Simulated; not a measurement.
{"formula": "GaVO3", "space_group": "Pnma", "property": "band gap", "method": {"name": "HSE06, without phonons or spin–orbit coupling", "program": "dft", "known_error": "In our tests on seven magnetic oxides of Ti or V, HSE06's gap was 0.9 to 2.2 eV wider than the measured one."}, "notes": ["The least direct gap is taken within one spin.", "HSE06's band edges were sought on its k-mesh, at points where the ground state's bands lie at or near their edges, and where its own levels pointed to a narrower gap. So a place that symmetry doesn't fix is usually taken from those bands, and is only rough.", "Excitations within a partly filled d shell can absorb light far below this gap.", "Coordinates of k are in the reciprocal axes of the conventional cell.", "The remaining notes are on the crystal's structure and ground state.", "r²SCAN+U can choose the wrong magnetic order, or give one to a crystal that really has none."], "caution": "The crystal's structure or ground state is in some doubt; see the notes after the results.", "structure": {"cell": {"a": 5.067, "b": 7.767, "c": 5.053}, "sites": [["Ga", "4c", 0.0117, 0.25, 0.4839], ["V", "4a", 0, 0, 0], ["O", "4c", 0.3758, 0.25, 0.3719], ["O", "8d", 0.1701, 0.5742, 0.3421]], "relaxed_in": "r²SCAN+U (U = 1 eV on V)", "starting_structure": "a calculated one from the Alexandria database"}, "values": {"band_gap_eV": 2.61, "gap_type": "indirect", "valence_top_at": "near k = (0, 0, 0.38)", "conduction_bottom_at": "Γ", "least_direct_gap_eV": 2.85, "least_direct_gap_at": "near k = (0.2, 0, 0)", "sizes_of_the_largest_moments_within_atomic_spheres_μB": {"V": 1.52}}, "ground_state": {"method": "r²SCAN+U", "program": "dft", "energy_above_hull_meV_per_atom": 109, "band_gap_eV": 1.13, "magnetic_order": "ferromagnetic"}, "notes_on_the_results": {"notes": ["Both edges belong to the majority spin.", "The remaining notes are on the crystal's structure and ground state.", "The crystal lies 109 meV per atom above another structure of this formula, one from our own calculations in space group C2/c."]}, "run_times": {"this_property": ["HSE06 single point with band energies (20 atoms, 32 k-points, bands at 4 k-points, spin-polarised): 54 s on 16 vCPUs (AMD EPYC)."]}}